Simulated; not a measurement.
{"formula": "ZnGeN2", "space_group": "Pna2_1", "property": "surface energy and band edges", "of": {"face": "(1 1 0)", "termination": "ZnN, with Zn at 0.69 Å beneath it as cut"}, "method": {"name": "r²SCAN on a slab, with HSE06 for the band edges that are marked so", "program": "dft", "known_error": "In our tests on ten faces, ionisation energies were on average 0.4 eV off in HSE06 and 0.8 in r²SCAN, and up to 1.1 and 1.7 too low (MgO), and seven faces' affinities 0.3 and 0.4 eV off on average, and up to 0.9 and 1.2; the surface energy is untested."}, "notes": ["The band edges are the crystal's own, and leave out the face's states in the gap.", "The cut breaks 13.7 Zn–N (2.04 Å) and 4.6 Ge–N (1.86 Å) bonds per nm², for the two new faces together.", "The slab is bare and stoichiometric. A learned potential (PET-OMat) chose its cut and starting positions, from which r²SCAN relaxed it, with its middle held. A reconstruction may have been missed.", "The remaining notes are on the crystal's structure and ground state.", "The gap in r²SCAN is typically 20 to 30% too narrow, by our tests."], "caution": "Some of these results are doubtful; see the notes after them.", "structure": {"cell": {"a": 5.447, "b": 6.425, "c": 5.187}, "sites": [["Zn", "4a", 0.0837, 0.1245, 0], ["Ge", "4a", 0.0766, 0.6254, 0.0009], ["N", "4a", 0.0661, 0.61, 0.3596], ["N", "4a", 0.0979, 0.1403, 0.393]], "relaxed_in": "r²SCAN", "starting_structure": "a measured one from the Crystallography Open Database", "slab": {"atoms": 80, "thickness_A": 20.8, "surface_cell": {"a": 5.19, "b": 8.42, "gamma": 90.0}}}, "values": {"surface_energy_J_per_m2": 2.42, "ionisation_energy_eV": 6.6, "electron_affinity_eV": 4.3, "ionisation_energy_hse06_eV": 7.11, "electron_affinity_hse06_eV": 3.86, "gap_at_face_eV": 0.86, "filled_surface_states_above_valence_top_eV": 1.16, "empty_surface_states_below_conduction_bottom_eV": 0.28, "tensile_surface_stress_averaged_over_directions_N_per_m": -0.8, "outer_atoms_move_out_from_slab_middle_A": {"N": 0.16, "Zn": -0.12}}, "ground_state": {"method": "r²SCAN", "program": "dft", "energy_above_hull_meV_per_atom": 0, "magnetic_order": "none"}, "notes_on_the_results": {"notes": ["Those states suggest that broken Ge–N bonds are left dangling, and a face that rebonds can have a far lower energy and other band edges.", "Another cut of this face, which the learned potential puts about as low or lower, wasn't calculated to the end or failed a check."]}, "run_times": {"this_property": ["The learned potential PET-OMat, first guess at the structure, which DFT may not use (16 atoms): 12 s on 4 vCPUs (AMD EPYC).", "The learned potential PET-OMat, screening and relaxations of candidate slabs, 3 runs (at most 128 atoms): from 59 s (1 face) to 5.7 min (13 faces) on 16 vCPUs, summing to 10 min.", "r²SCAN relaxation in a fixed cell, 6 runs (cell with vacuum): from 31 s (32 atoms, 12 k-points, 4 steps) to 4.8 min (80 atoms, 15 k-points, 4 steps) on 16 vCPUs (AMD EPYC), summing to 13 min.", "r²SCAN single point, 9 runs: from 6 s (16 atoms, 4×4×4 k-mesh) to 46 s (48 atoms, 8 k-points, cell with vacuum) on 4 vCPUs (AMD EPYC), summing to 2.9 min.", "r²SCAN single point, 7 runs: from 22 s (48 atoms, 16 k-points, cell with vacuum) to 30 min (80 atoms, 77 k-points, cell with vacuum) on 16 vCPUs (AMD EPYC), summing to 40 min.", "r²SCAN single point with band energies, 3 runs (cell with vacuum): from 80 s (48 atoms, 16 k-points, bands at 29 k-points) to 10 min (80 atoms, 24 k-points, bands at 22 k-points) on 16 vCPUs (AMD EPYC), summing to 15 min.", "r²SCAN single point with band energies (16 atoms, 54 k-points, bands at 1 k-point): 5 s on 4 vCPUs (AMD EPYC).", "HSE06 single point, 4 runs: from 38 s (16 atoms, 54 k-points) to 23 min (48 atoms, 8 k-points, cell with vacuum) on 16 vCPUs, summing to 30 min.", "Together these used 29 vCPU-hours.", "These runs were for 4 cuts of its faces together."]}}